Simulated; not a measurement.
{"formula": "SrCaMgSbAs", "space_group": "Cmc2_1", "property": "orbital make-up of the electronic states", "method": {"name": "r²SCAN+rVV10, with Löwdin's projections of the states", "program": "our DFT code", "known_error": "In our tests on 61 crystals, our DFT code and VASP agreed within 0.05 eV on a centre and 1 point on a share nine times in ten, but another choice of orbitals often changes a share by 10 to 60% of itself, and typically moves a centre by 0.1 eV, or by 0.3 for an early metal's d and 0.7 for a metal's p."}, "notes": ["Our DFT code projects the states on free atoms' orbitals, made orthogonal by Löwdin's method, and our own script averages over energy, so counts and shares are approximate.", "A shell's centre is the mean energy of the middle 80% of its filled states, over all its element's atoms, and its marks are the means around their 10% and 90% points. Its count includes its share of the bonds, so a formally empty shell has one too.", "Energies are from the valence-band top, and states are counted down to −17 eV. A shell may have gaps between its marks, so its centre is a mean and needn't be a level. Weight in a distant band can pull a mark far out, and the centre too.", "The shares of the highest filled and the lowest empty state are means over any states that are degenerate with them. Those within 0.3 eV can differ, since a flatter band nearby can outweigh that state.", "The rest of the states lies in shells that aren't named, such as most elements' outer s, or in no orbital, as between the atoms. Most metals' empty p shells aren't projected on, so their neighbours' counts and shares take in part of that weight.", "The empty d shells of Sr and Ca are projected on for the shares, and not for the counts.", "The d shells of Sr and Ca are wide enough to take in part of the neighbours' states, so their weight in the filled states can be too high.", "These states are calculated without spin–orbit coupling, which would split Sb 5p.", "The remaining notes are on the crystal's structure and ground state.", "The gap in r²SCAN+rVV10 is typically 20 to 30% too narrow, by our tests."], "values": {"filled_shells": {"Sb 5s": {"electrons_per_atom": 1.8, "centre_eV": -8.48, "lower_mark_eV": -8.8, "upper_mark_eV": -7.1}, "Sb 5p": {"electrons_per_atom": 4.9, "centre_eV": -1.51, "lower_mark_eV": -3.1, "upper_mark_eV": -0.5}, "As 4s": {"electrons_per_atom": 1.8, "centre_eV": -9.94, "lower_mark_eV": -10.2, "upper_mark_eV": -8.7}, "As 4p": {"electrons_per_atom": 5.0, "centre_eV": -1.73, "lower_mark_eV": -3.2, "upper_mark_eV": -0.8}}, "shares_within_0.3_eV_of_the_valence_band_top_percent": {"Sb 5p": 60, "As 4p": 20, "Sr 4d": 9, "Ca 3d": 8, "the rest": 3}, "shares_within_0.3_eV_of_the_conduction_band_bottom_percent": {"Sr 4d": 34, "Ca 3d": 33, "Sb 5p": 4, "As 4p": 2, "As 4s": 1, "Sb 5s": 1, "the rest": 25}, "shares_of_the_highest_filled_state_percent": {"Sb 5p": 77, "As 4p": 7, "Sr 4d": 7, "Ca 3d": 6, "the rest": 2}, "shares_of_the_lowest_empty_state_percent": {"Sr 4d": 39, "Ca 3d": 36, "Sb 5p": 2, "As 4p": 1, "As 4s": 1, "the rest": 21}}, "structure": {"cell": {"a": 4.46, "b": 16.428, "c": 8.04}, "sites": [["Sr", "4a", 0, 0.0456, 0], ["Ca", "4a", 0, 0.2106, 0.3671], ["Mg", "4a", 0, 0.3988, 0.1557], ["Sb", "4a", 0, 0.432, 0.8004], ["As", "4a", 0, 0.1796, 0.7333]], "relaxed_in": "r²SCAN+rVV10", "starting_structure": "a calculated one from the Open Quantum Materials Database"}, "ground_state": {"method": "r²SCAN+rVV10", "program": "our DFT code", "energy_above_hull_meV_per_atom": 41, "magnetic_order": "none"}, "run_times": {"this_property": ["Our DFT code, r²SCAN+rVV10 single point with density of states, 2 runs (10 atoms, 108 k-points, 1,183-point k-mesh for the density of states): 54 to 60 s each on 16 vCPUs (AMD EPYC).", "Of these, the runs added for the analysis of the shells (methods run: r²SCAN+rVV10) used 14 vCPU-minutes.", "Of these, the runs added for the analysis of the band edges (methods run: r²SCAN+rVV10) used 16 vCPU-minutes.", "A calculation may also rest on runs that weren't added for it."]}}